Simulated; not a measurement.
{"formula": "Ca2SnS4", "space_group": "Pnma", "property": "Seebeck coefficient against doping and temperature", "of": {"carriers": "holes"}, "method": {"name": "Boltzmann equation at a constant relaxation time, on HSE06's bands with spin–orbit coupling, as our own script fitted them to its levels and r²SCAN's", "program": "The DFT code and BoltzTraP2 26.3.1", "known_error": "In our only tests with gaps over 1 eV in r²SCAN, on three oxides and TiCoSb, whose gaps reach 2.2 eV, it fell short of all 14 measured coefficients, typically by a third. Our checks add no k-points between the lines that a note describes, so a value can occasionally be off by several times what they show, above all where many bands cross near an edge, as in a supercell."}, "notes": ["Each mass is that of one parabolic band with as many holes and the same conductivity or Seebeck coefficient.", "The values without an axis are for grains of all orientations side by side.", "While one sign of carrier conducts, the coefficient depends on how the relaxation time changes with energy, and not on its length. The second set of values has scattering in proportion to the density of states, which in doped crystals missed measurements by more, nearly always falling short, and sometimes had the wrong sign.", "Doping only moves the Fermi level in the static crystal's bands, which is crude at 10²¹ per cm³. Phonon drag and polarons are left out, and whether the crystal can be so doped or so heated isn't calculated.", "The remaining notes are on the crystal's structure and ground state.", "The gap in r²SCAN+rVV10 is typically 20 to 30% too narrow, by our tests."], "values": {"net_doping_per_cm3": [1e+18, 1e+19, 1e+20, 1e+21], "seebeck_coefficient_microvolt_per_K": {"300 K": [527, 334, 173, 67], "600 K": [662, 464, 275, 118], "900 K": [726, 528, 333, 153]}, "seebeck_coefficient_with_scattering_by_density_of_states_microvolt_per_K": {"300 K": [433, 240, 86, 13], "600 K": [557, 360, 176, 42], "900 K": [631, 433, 240, 75]}, "seebeck_coefficient_by_axis_microvolt_per_K": {"a": {"300 K": [503, 310, 153, 52], "600 K": [638, 440, 253, null], "900 K": [708, 510, 315, null]}, "b": {"300 K": [553, 359, 193, 80], "600 K": [684, 486, 295, 127], "900 K": [738, 540, 343, 155]}, "c": {"300 K": [547, 352, 181, 69], "600 K": [671, 473, 282, 124], "900 K": [737, 539, 343, 165]}}, "conductivity_over_relaxation_time_1e18_per_ohm_m_s": {"300 K": [0.023, 0.23, 2.0, 16], "600 K": [0.018, 0.18, 1.7, 14], "900 K": [0.014, 0.14, 1.4, 11]}, "conductivity_over_relaxation_time_by_axis_1e18_per_ohm_m_s": {"a": {"300 K": [0.035, 0.34, 2.7, 17], "600 K": [0.022, 0.22, 2.0, null], "900 K": [0.016, 0.15, 1.5, null]}, "b": {"300 K": [0.021, 0.2, 2.0, 20], "600 K": [0.019, 0.19, 1.9, 17], "900 K": [0.016, 0.16, 1.6, 14]}, "c": {"300 K": [0.014, 0.14, 1.4, 11], "600 K": [0.012, 0.12, 1.2, 10], "900 K": [0.0099, 0.099, 0.97, 8.4]}}, "fermi_level_below_the_valence_band_top_eV": {"300 K": [-0.09, -0.03, 0.05, 0.19], "600 K": [-0.25, -0.13, -0.01, 0.16], "900 K": [-0.45, -0.28, -0.09, 0.12]}, "conductivity_mass_in_electron_masses": {"300 K": [1.2, 1.2, 1.4, 1.8], "600 K": [1.6, 1.6, 1.6, 2.0], "900 K": [2.0, 2.0, 2.1, 2.5]}, "seebeck_mass_in_electron_masses": {"300 K": [1.3, 1.3, 1.6, 2.3], "600 K": [1.8, 1.9, 1.9, 2.2], "900 K": [2.0, 2.0, 2.0, 2.1]}, "highest_power_factor_over_relaxation_time_1e10_W_per_m_K2_s": {"300 K": 7.8, "600 K": 20, "900 K": 27}, "doping_at_that_power_factor_per_cm3": {"300 K": 4e+20, "600 K": 6e+20, "900 K": 8e+20}, "seebeck_coefficient_at_that_power_factor_microvolt_per_K": {"300 K": 99, "600 K": 146, "900 K": 172}, "with_a_coefficient_of_at_least_100_microvolt_per_K": {"highest_power_factor_over_relaxation_time_1e10_W_per_m_K2_s": {"300 K": 7.8}, "doping_at_that_power_factor_per_cm3": {"300 K": 4e+20}, "seebeck_coefficient_at_that_power_factor_microvolt_per_K": {"300 K": 100}}, "gap_of_these_bands_eV": 3.43}, "structure": {"cell": {"a": 13.862, "b": 8.155, "c": 6.542}, "sites": [["Ca", "4a", 0, 0, 0], ["Ca", "4c", 0.2284, 0.25, 0.4908], ["Sn", "4c", 0.4071, 0.25, 0.915], ["S", "4c", 0.0653, 0.25, 0.7393], ["S", "4c", 0.407, 0.25, 0.2766], ["S", "8d", 0.1695, 0.5212, 0.2485]], "relaxed_in": "r²SCAN+rVV10", "starting_structure": "a calculated one from the Materials Project"}, "ground_state": {"method": "r²SCAN+rVV10", "program": "dft", "energy_above_hull_meV_per_atom": 22, "magnetic_order": "none"}, "notes_on_the_results": {"notes": ["The bands are r²SCAN's, corrected by a fit to HSE06's own levels at 34 k-points. Near the edges the fit misses a point that is left out of it by about 4 meV, on average.", "The bands have a gap of 3.43 eV, against a gap of 2.79 eV in r²SCAN with spin–orbit coupling.", "The sums count the calculated bands' states within 1.2 eV of the band edges, with BoltzTraP2's limit on the Fermi function's argument (fd._FD_XMAX) set to 60. For the second set, our script finds the mean squared velocity at each energy in bins of 0.005 meV, on up to eight randomly shifted k-meshes.", "BoltzTraP2 interpolated the bands from 369 k-points that symmetry leaves distinct, and misses further points near the edges by about 2 meV. The crystal's lattice planes lie up to 13.9 Å apart, so each k-point near a band edge was put on a line of 16 across the zone, at right angles to those planes. As a check, the sums were repeated with lines of half as many, and with a Fourier series that is smoother from one line to the next, each time with other random shifts. That changes the given tables of Seebeck coefficients and conductivities by 5% or less, with a coefficient's size taken as at least 86 μV/K and at most 500. Any that it changes by over 5%, or doesn't give, is null, as is an axis's coefficient wherever its conductivity is. So is any mass or power factor that rests on one, or itself changes by over 10%, or whose best doping isn't settled.", "The highest power factor is sought among the dopings of 10¹⁷ to 10²¹ per cm³ that give the coefficient the carriers' own sign, and leave the Fermi level within 0.5 eV of the gap. At 300 K its coefficient is under 100 μV/K in size, so the carriers' own conduction of heat would leave a poor thermoelectric."]}, "run_times": {"this_property": ["r²SCAN single point (28 atoms, 18 k-points): 49 s on 4 vCPUs (Intel Xeon).", "r²SCAN single point (28 atoms, 60 k-points): 13 s on 16 vCPUs (AMD EPYC).", "r²SCAN single point with band energies, 4 runs (28 atoms, 18 k-points): from 9 s (bands at 18 k-points) to 30 s (bands at 80 k-points) on 16 vCPUs (AMD EPYC), summing to 69 s.", "r²SCAN+SOC single point with band energies, 6 runs (28 atoms, 18 k-points): from 25 s (bands at 4 k-points) to 85 s (bands at 37 k-points) on 16 vCPUs (AMD EPYC), summing to 5.2 min.", "Gaussian-process model of a hybrid's correction to the bands, 3 runs: 1 to 2 s each on 4 vCPUs (AMD EPYC), summing to 4 s.", "HSE06+SOC single point with band energies, 5 runs (28 atoms, 6 k-points, bands at 6 k-points, light settings): 1.7 to 2.2 min each on 32 vCPUs (AMD EPYC), summing to 9.7 min.", "r²SCAN+SOC single point with band energies, 5 runs (28 atoms, 18 k-points): from 2.2 min to 4.2 min (both of those: bands at 56 k-points) on 16 vCPUs (Intel Xeon), summing to 16 min.", "BoltzTraP2, band interpolation and Boltzmann transport, 3 runs (28 atoms, 26 bands): from 21 s (199 irreducible k-points) to 23 s (369 irreducible k-points) on 4 vCPUs (AMD EPYC), summing to 67 s.", "Together these used 11 vCPU-hours."]}}